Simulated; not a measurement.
{"formula": "NaCuCrSe3", "space_group": "P2_1/m", "property": "orbital make-up of the electronic states", "method": {"name": "r²SCAN, with Löwdin's projections of the states", "program": "our DFT code", "known_error": "In our tests on 61 crystals, our DFT code and VASP agreed within 0.05 eV on a centre and 1 point on a share nine times in ten, but another choice of orbitals often changes a share by 10 to 60% of itself, and typically moves a centre by 0.1 eV, or by 0.3 for an early metal's d and 0.7 for a metal's p."}, "notes": ["Our DFT code projects the states on free atoms' orbitals, made orthogonal by Löwdin's method, and our own script averages over energy, so counts and shares are approximate.", "A shell's centre is the mean energy of the middle 80% of its filled states, over all its element's atoms, and its marks are the means around their 10% and 90% points. Its count includes its share of the bonds, so a formally empty shell has one too.", "Energies are from the Fermi level, and states are counted down to −12 eV, or −17 for Cr 3d and Se 4p. A shell may have gaps between its marks, so its centre is a mean and needn't be a level. Weight in a distant band can pull a mark far out, and the centre too.", "Densities of states are of both spins, and are converged to about 5%, except beside narrow peaks and in dips. Those at the Fermi level are averaged over about 0.1 eV, so beside a steep edge they take in its tail.", "The rest of the states lies in shells that aren't named, such as most elements' outer s, or in no orbital, as between the atoms. Most metals' empty p shells aren't projected on, so their neighbours' counts and shares take in part of that weight.", "These states are calculated without spin–orbit coupling, which would split Se 4p.", "The remaining notes are on the crystal's structure and ground state.", "Without a U, r²SCAN can turn an insulating sulfide or selenide with moments into a metal, as r²SCAN did GaV₄S₈ in our tests, though most such metals had no gap in HSE06 either.", "r²SCAN can give a metal moments that are too large, or that the real one lacks, and can choose the wrong order."], "caution": "The crystal's structure or ground state is in some doubt; see the notes after the results.", "structure": {"cell": {"a": 7.958, "b": 3.694, "c": 8.995, "beta": 109.14}, "sites": [["Na", "2e", 0.2109, 0.25, 0.2441], ["Cu", "2e", 0.0805, 0.25, 0.5972], ["Cr", "2e", 0.6762, 0.25, 0.1541], ["Se", "2e", 0.1127, 0.25, 0.8675], ["Se", "2e", 0.5474, 0.25, 0.856], ["Se", "2e", 0.7566, 0.25, 0.459]], "relaxed_in": "r²SCAN", "starting_structure": "a calculated one from the Alexandria database"}, "values": {"filled_shells": {"Cu 3d": {"electrons_per_atom": 9.6, "centre_eV": -2.61, "lower_mark_eV": -4.1, "upper_mark_eV": -1.0}, "Cr 3d": {"electrons_per_atom": 4.8, "centre_eV": -2.07, "lower_mark_eV": -4.6, "upper_mark_eV": -0.8}, "Se 4p": {"electrons_per_atom": 4.7, "centre_eV": -2.79, "lower_mark_eV": -4.8, "upper_mark_eV": -0.7}}, "states_at_the_fermi_level_per_eV_per_atom": 0.28, "mean_states_per_eV_per_atom_in_ranges_from_the_fermi_level": {"−1.5 to 0 eV": 0.8, "−0.3 to 0 eV": 0.4, "0 to 0.3 eV": 0.3, "0 to 1.5 eV": 0.12}, "shares_at_the_fermi_level_percent": {"Se 4p": 65, "Cu 3d": 20, "Cr 3d": 11, "the rest": 4}, "states_at_the_fermi_level_per_eV_per_atom_of_its_element": {"Cu 3d": 0.34, "Cr 3d": 0.19, "Se 4p": 0.37}}, "ground_state": {"method": "r²SCAN", "program": "our DFT code", "energy_above_hull_meV_per_atom": 37, "magnetic_order": "ferromagnetic", "kind_of_order_is_decided_in_this_method": false}, "notes_on_the_results": {"notes": ["Within 1.5 eV of the Fermi level the density of states, per eV and atom and averaged over about 0.1 eV, is highest (1.19) at −0.80 eV. Unaveraged, it is under 0.002, as in a gap or a very light band, from about +0.83 to +1.33 eV.", "The remaining notes are on the crystal's structure and ground state.", "The magnetic order is undecided, since the lowest states are too close to rank with confidence."]}, "run_times": {"this_property": ["Our DFT code, r²SCAN single point with density of states (12 atoms, 250 k-points, 1,296-point k-mesh for the density of states, spin-polarised): 3.4 min on 16 vCPUs (Intel Xeon)."]}}